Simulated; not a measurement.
{"formula": "C14H11Br2N3O2", "space_group": "P-1", "property": "effective masses", "method": {"name": "r²SCAN+rVV10 without spin–orbit coupling or phonons, as the bare bands' conductivity masses, averaged over each edge's carriers at 300 K", "program": "The DFT code and BoltzTraP2 26.3.1"}, "notes": ["A carrier's mass is the harmonic mean over directions.", "The distance to the next band is the least at one k-point, among the states within 0.1 eV of the edge.", "A density-of-states mass gives the effective density of states at 300 K, and can lie under the conductivity mass where a band isn't parabolic.", "Values are capped at 50 mₑ. A heavier mass is only rough, and the interpolation's noise can make it far too light.", "Coordinates of k are in the reciprocal axes of the conventional cell.", "The remaining notes are on the crystal's structure and ground state.", "In a crystal of molecules, the gap in r²SCAN+rVV10 was typically 35 to 45% narrower than by G₀W₀ in our tests."], "structure": {"cell": {"a": 6.958, "b": 7.984, "c": 15.113, "alpha": 77.97, "beta": 86.81, "gamma": 63.68}, "sites": [["C", "2i", 0.0383, 0.0007, 0.1865], ["C", "2i", 0.0162, 0.3752, 0.6299], ["C", "2i", 0.0644, 0.8056, 0.8018], ["C", "2i", 0.1187, 0.6846, 0.968], ["C", "2i", 0.1618, 0.6501, 0.8804], ["C", "2i", 0.1775, 0.5744, 0.4148], ["C", "2i", 0.1764, 0.6613, 0.4865], ["C", "2i", 0.1907, 0.1565, 0.5301], ["C", "2i", 0.2003, 0.2394, 0.6004], ["C", "2i", 0.2082, 0.5378, 0.043], ["C", "2i", 0.3012, 0.4658, 0.8687], ["C", "2i", 0.3427, 0.3563, 0.0293], ["C", "2i", 0.3779, 0.3621, 0.3189], ["C", "2i", 0.3924, 0.3185, 0.9431], ["H", "2i", -0.009, 0.8762, 0.5978], ["H", "2i", 0.0253, 0.4407, 0.6844], ["H", "2i", 0.0127, 0.827, 0.9784], ["H", "2i", 0.1728, 0.5668, 0.1102], ["H", "2i", 0.2791, 0.2855, 0.3275], ["H", "2i", 0.3244, 0.6217, 0.5235], ["H", "2i", 0.3317, 0.0484, 0.5064], ["H", "2i", 0.3404, 0.4384, 0.8012], ["H", "2i", 0.3254, 0.4741, 0.2577], ["H", "2i", 0.502, 0.1768, 0.9339], ["H", "2i", 0.4547, 0.737, 0.6851], ["O", "2i", 0.0203, 0.0715, 0.3441], ["O", "2i", 0.3694, 0.4431, 0.396], ["N", "2i", 0.0033, 0.2086, 0.4877], ["N", "2i", 0.0699, 0.7699, 0.7216], ["N", "2i", 0.1236, 0.8429, 0.1795], ["Br", "2i", 0.4602, 0.1524, 0.1315], ["Br", "2i", 0.472, 0.1707, 0.6534]], "relaxed_in": "r²SCAN+rVV10", "starting_structure": "a measured one from the Crystallography Open Database"}, "values": {"electron_mass_mₑ": 33, "electron_masses_by_direction_mₑ": {"at 17° from the normal to the bc plane": 18, "at 17° from b": 30, "normal to the ab plane": "over 50"}, "electron_density_of_states_mass_mₑ": 13, "effective_density_of_conduction_states_at_300_K_per_cm3": 1.2e+21, "conduction_bottom_at": "zone-boundary point k = (0, 0.5, 0.5)", "distance_to_the_next_conduction_band_eV": 0.03, "hole_mass_mₑ": "over 50", "hole_masses_by_direction_mₑ": {"at 3° from a": 33, "at 14° from [1−11]": "over 50", "at 33° from [1−1−1]": "over 50"}, "hole_density_of_states_mass_mₑ": 16, "effective_density_of_valence_states_at_300_K_per_cm3": 1.5e+21, "valence_top_at": "zone-boundary point k = (0.5, 0, 0)", "distance_to_the_next_valence_band_eV": 0.18}, "ground_state": {"method": "r²SCAN+rVV10", "program": "dft", "energy_above_hull_meV_per_atom": 404, "magnetic_order": "none"}, "notes_on_the_results": {"notes": ["Electrons, whose edge lies at the zone-boundary point k = (0, 0.5, 0.5): 18.2 mₑ at 17° from the normal to the bc plane, 29.7 at 17° from b and 630 normal to the ab plane, with a harmonic mean of 33.2. Their density-of-states mass, with all bands and valleys, is 13.1 mₑ. At the edge's own wavevector, the next band lies 0.20 eV higher. Among the states within 0.1 eV of the edge, that vertical distance falls to about 0.03 eV.", "Holes, whose edge lies at the zone-boundary point k = (0.5, 0, 0): 32.9 mₑ at 3° from a, 160 at 14° from [1−11] and 2000 at 33° from [1−1−1], with a harmonic mean of 81. Their density-of-states mass, with all bands and valleys, is 15.6 mₑ. At the edge's own wavevector, the next band lies 0.29 eV lower. Among the states within 0.1 eV of the edge, that vertical distance falls to about 0.18 eV."], "on_the_method": {"known_error": "We have no test on crystals of molecules or on bands as narrow as its electrons' and holes', whose masses depend strongly on the functional, and whose real carriers often hop as small polarons."}}, "run_times": {"this_property": ["r²SCAN+rVV10 single point with band energies, 6 runs (64 atoms, 18 k-points): from 13 s (bands at 1 k-point) to 3.2 min (bands at 320 k-points) on 16 vCPUs (Intel Xeon), summing to 7.7 min.", "BoltzTraP2, band interpolation and Boltzmann transport (64 atoms, 6 bands, 172 irreducible k-points): 3 s on 4 vCPUs (AMD EPYC).", "Together these used 2.0 vCPU-hours."]}}